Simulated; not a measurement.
{"defect": "Pt in place of Si", "place": "1.9 Å into the Si from interface 1, the (001) interface of Si₀.₇₅Ge₀.₂₅ under Si", "stack": "Si₀.₇₅Ge₀.₂₅ on Si(001)", "series": ["an impurity on one Si site of Si (at atom Si140) in a stack of Si₀.₇₅Ge₀.₂₅ on Si(001), by its element"], "model": "The clean cell has 240 atoms and is 12.2 × 12.2 Å in the plane. It repeats 17 Å of Si₀.₇₅Ge₀.₂₅ and 16 Å of Si, with no vacuum. The cell is a coherent (001) superlattice of 17 Å of Si₀.₇₅Ge₀.₂₅ and 16 Å of Si, with Si's r²SCAN lattice constant in the plane (a = 5.444 Å). The Si₀.₇₅Ge₀.₂₅ is compressed by 0.9%. The alloy is quasi-random, with nearly its mean composition in each plane, and its band edges are those of a small cell that was chosen to match larger random ones'. It was built from the ideal lattices, and r²SCAN relaxed its atoms and, with the alloy ordered, its period.", "method": "Plane-wave PAW DFT in our DFT code, with waves that fade out about a cutoff of 510 eV and end at 561, the one k-point (¼, ¼, ¼) and 0.01 eV of Gaussian smearing. The meta-GGA r²SCAN and the screened hybrid HSE06 each relaxed all the atoms, at a fixed lattice. The learned potential PET-MAD, which knows no charge, relaxed 46 starts near this site and proposed 16 forms. Rough neutral single points, and then the relaxed states' orbitals, suggested which charges could be stable with the Fermi level between about -0.3 and 1.1 eV on HSE06's scale below. No charge past ±4 was tried, nor past ±2 in a cell that differs from the clean one only by an O atom or an added H. r²SCAN relaxed the likeliest forms, and some that were built by rule, with the charge +2, +1, 0, −1, −2, −3 or −4. In each charge that it held, it also relaxed any new form among the lowest two that another learned potential found from those forms and 32 or more distortions. That search had two rounds, whose starts and forms are counted together, repeats included. The second had more and other distortions, and handed up to twice as many forms to r²SCAN. HSE06 relaxed the lowest of them and further starts, with the charge +2, +1, 0, −1 or −2. Each charge's lowest state was then solved again, in every functional, with a free spin and a search for lower electronic states. A charge counts only if it stays at the defect. Its periodic images are removed by this study's own solution of Komsa and Pasquarello's model, with a Gaussian charge and a fitted dipole between layers of calculated permittivity, lined up at the far atoms. As a check, HSE06 relaxed each state again in a cell of twice the area, without that search. A layer's band edges are calculated apart, in the same functional on a k-mesh, and lined up by the potential at its inner atoms. They are the bulk material's, and lack a thin layer's confinement, though a monolayer's are those of the lone sheet. A crystal's have r²SCAN's shift from spin–orbit coupling, which nothing else has, and a glass's lie in the tails of its bands. No energy has vibrations or temperature.", "known_errors": "Against 10 measured levels of dangling bonds at Si and SiC under SiO₂, HSE06 was 0.58 eV off on average (28% of the gap). That failed our check, as it did no better between like cases than predicting no change. On Si its +1/0 levels were on average 0.31 eV too low (28%), and its 0/−1 levels 0.13 eV too high (12%). On SiC those of a C adatom over a second-layer C, which may not be the measured centre, were 2.01 eV too high (62%). Against 46 measured levels of main-group defects in bulk crystals, placed in the middle of such stacks' channels, HSE06 gave a value for 43, and was 0.13 eV off on average (7% of the gap). That missed our marks, but beat predicting no change between like cases. Against 24 measured levels of transition metals placed likewise, HSE06 was 0.18 eV off on average (13% of the gap). That passed our check. Against 7 measured valence offsets of heterojunctions, HSE06 was 0.12 eV off on average (23% of their size). That missed our marks, but beat predicting no change between like cases. HSE06's isotropic hyperfine couplings were a median of 22% from 9 measured ones. That missed our marks, but beat predicting no change between like cases. This stack's HSE06 barrier for holes from Si₀.₇₅Ge₀.₂₅ into Si, as a mean over its interfaces, is 0.04 eV (21%) over the median of 4 laboratories' measurements. A 4×4 k-mesh moved r²SCAN's formation energies of seven defects by up to 0.03 eV (about 1%) in a stack on Si that is 12 Å wide, and a Si vacancy's by 0.18 eV (about 5%) in one of 11 Å. The search for forms had one round unless the method says two, and it can miss a lower one, above all in a glass. After one round, a harder search put some charge over 0.1 eV lower in r²SCAN in 18 of 70 random defects, by 0.55 eV on average (19% of those formation energies) and up to 1.3. After two, a third round did so in 8 of 50 others, by 0.47 eV on average (23% of those formation energies) and up to 1.0. A state with fewer than two unpaired electrons had our DFT code's light search for lower electronic states, and its standard one lowered none of 180 such states. In 139 defects, VASP's r²SCAN levels on the same structures differed by 0.02 eV on average (0.8% of the first layer's HSE06 gap).", "notes": ["At a level outside the gap of Si₀.₇₅Ge₀.₂₅, one of the two charges would in time give its carrier to those bands. It stays at the defect here, since this thin cell's gap is wider or its own atoms hold it."], "conventions": "Edges, levels and orbitals count from each functional's own valence edge of Si₀.₇₅Ge₀.₂₅, where that layer comes nearest to the defect. A formation energy has the Fermi level there, and exchanges atoms with fcc Pt and Si. A solid element has its r²SCAN structure, a dense k-mesh, and no spin unless it's Cr, Mn, Fe, Co or Ni. A hybrid's energy for a metal is a doubtful zero, as the program often warned there of an unstable state, and its search lowered Co and Ni by 0.1 to 0.3 eV an atom. Atoms keep their numbers in the clean stack. The near atoms' places count from the defect's centre, with z across the layers. Each is at its periodic image nearest that, so a bond may cross the cell's edge. An IAO charge is an atom's charge in our DFT code's intrinsic atomic orbitals. A distortion includes any shift of whole layers against each other, which so small a cell can exaggerate.", "the_site_in_the_clean_stack_in_HSE06": {"atoms": [{"atom": "Si140", "bonds_angstrom": ["Si 2.354", "Si 2.355", "Si 2.359", "Si 2.362"], "bond_angles_degrees": [108.4, 109.5, 109.5, 109.5, 109.8, 110.1], "iao_charge": 0.0}]}, "band_edges_eV": {"HSE06": {"Si₀.₇₅Ge₀.₂₅": {"valence": 0.0, "conduction": 0.91}, "Si": {"valence": -0.26, "conduction": 0.86}}, "HISS": {"Si₀.₇₅Ge₀.₂₅": {"valence": 0.0, "conduction": 1.17}, "Si": {"valence": -0.28, "conduction": 1.12}}, "TASK": {"Si₀.₇₅Ge₀.₂₅": {"valence": 0.0, "conduction": 0.83}, "Si": {"valence": -0.25, "conduction": 0.75}}, "r²SCAN": {"Si₀.₇₅Ge₀.₂₅": {"valence": 0.0, "conduction": 0.57}, "Si": {"valence": -0.24, "conduction": 0.52}}, "G₀W₀ from HSE06, in the bulk crystal, on HSE06's scale, with no like correction to the defect's levels": {"known_error": "G₀W₀'s edges aren't shown to be better than the hybrids'. It has no vertex terms or vibrations, its gap of Si is 1.41 eV, or 26% over the 1.12 measured at room temperature, and a start from r²SCAN made seven crystals' gaps 6 to 15% narrower.", "Si₀.₇₅Ge₀.₂₅": {"valence": -0.55, "conduction": 0.62}, "Si": {"valence": -0.81, "conduction": 0.6}}}, "lowest held charges as the Fermi level rises through the gap of Si₀.₇₅Ge₀.₂₅": {"HSE06": ["+1", "0", "−1"], "HISS": ["+1", "0", "−1"], "TASK": ["0", "−1"], "r²SCAN": ["0", "−1"]}, "charge_transition_levels": [{"charges": "+2/+1", "eV": {"HSE06": -0.19, "HISS": -0.19, "TASK": -0.24, "r²SCAN": -0.22}, "against Si₀.₇₅Ge₀.₂₅": {"under the valence edge": ["HSE06", "HISS", "TASK", "r²SCAN"]}, "in_HSE06": {"both_charges_can_be_the_lowest": true, "mass_weighted_distortion_angstrom_root_u": 2.3, "from the edges of Si₀.₇₅Ge₀.₂₅, eV": {"over_valence": -0.19, "under_conduction": 1.1}, "from the edges of Si, eV": {"over_valence": 0.08, "under_conduction": 1.05}, "at the fixed atoms of charge +2": {"vertical_level_eV": -0.06, "relaxation_energy_eV": 0.13}, "at the fixed atoms of charge +1": {"vertical_level_eV": -0.28, "relaxation_energy_eV": 0.09}, "eV in a cell of twice the area": -0.21}}, {"charges": "+1/0", "eV": {"HSE06": 0.03, "HISS": 0.12, "TASK": -0.06, "r²SCAN": -0.04}, "against Si₀.₇₅Ge₀.₂₅": {"in the gap": ["HSE06", "HISS"], "under the valence edge": ["TASK", "r²SCAN"]}, "in_HSE06": {"both_charges_can_be_the_lowest": true, "mass_weighted_distortion_angstrom_root_u": 2.4, "from the edges of Si₀.₇₅Ge₀.₂₅, eV": {"over_valence": 0.03, "under_conduction": 0.89}, "from the edges of Si, eV": {"over_valence": 0.29, "under_conduction": 0.84}, "at the fixed atoms of charge +1": {"vertical_level_eV": 0.19, "relaxation_energy_eV": 0.16}, "at the fixed atoms of charge 0": {"vertical_level_eV": -0.11, "relaxation_energy_eV": 0.14}, "eV in a cell of twice the area": 0.03}}, {"charges": "0/−1", "eV": {"HSE06": 0.63, "HISS": 0.76, "TASK": 0.51, "r²SCAN": 0.44}, "against Si₀.₇₅Ge₀.₂₅": {"in the gap": ["HSE06", "HISS", "TASK", "r²SCAN"]}, "in_HSE06": {"both_charges_can_be_the_lowest": true, "mass_weighted_distortion_angstrom_root_u": 2.2, "from the edges of Si₀.₇₅Ge₀.₂₅, eV": {"over_valence": 0.63, "under_conduction": 0.28}, "from the edges of Si, eV": {"over_valence": 0.89, "under_conduction": 0.23}, "at the fixed atoms of charge 0": {"vertical_level_eV": 0.75, "relaxation_energy_eV": 0.12}, "at the fixed atoms of charge −1": {"vertical_level_eV": 0.51, "relaxation_energy_eV": 0.13}, "eV in a cell of twice the area": 0.62}}, {"charges": "−1/−2", "eV": {"HSE06": 0.98, "HISS": 1.2, "TASK": 0.88, "r²SCAN": 0.73}, "against Si₀.₇₅Ge₀.₂₅": {"over the conduction edge": ["HSE06", "HISS", "TASK", "r²SCAN"]}, "in_HSE06": {"both_charges_can_be_the_lowest": true, "from the edges of Si₀.₇₅Ge₀.₂₅, eV": {"over_valence": 0.98, "under_conduction": -0.07}, "from the edges of Si, eV": {"over_valence": 1.24, "under_conduction": -0.11}, "at the fixed atoms of charge −2": {"vertical_level_eV": 0.82, "relaxation_energy_eV": 0.16}, "eV in a cell of twice the area": 0.97}}], "U = E(q+1) + E(q−1) − 2E(q), in eV, by q": {"+1": {"HSE06": 0.21, "HISS": 0.31, "TASK": 0.19, "r²SCAN": 0.18}, "0": {"HSE06": 0.6, "HISS": 0.64, "TASK": 0.57, "r²SCAN": 0.48}, "−1": {"HSE06": 0.35, "HISS": 0.44, "TASK": 0.37, "r²SCAN": 0.29}}, "charge_states": [{"charge": "+2", "formation_energy_eV": {"HSE06": 0.54, "HISS": 0.64, "r²SCAN": 0.55}, "in_HSE06": {"net_spin_moment_mu_B": 0, "atoms": [{"atom": "Pt241", "bonds_angstrom": {"Si130": 2.364, "Si150": 2.369, "Si145": 2.374, "Si125": 2.376}, "bond_angles_degrees": [109.1, 109.2, 109.3, 109.6, 109.8, 109.9], "iao_charge": 0.26}], "new_bonds_angstrom": {"Si125–Pt241": 2.38, "Si130–Pt241": 2.36, "Si145–Pt241": 2.37, "Si150–Pt241": 2.37}, "largest_move_of_a_host_atom_angstrom": {"within 5 Å": 0.03, "beyond": 0.02}, "localised_orbitals": [{"eV": -0.03, "spin": "both", "filling": 0.0, "share_on_the_near_atoms": 0.65, "largest_shares": {"Pt241": 0.18, "Si125": 0.14, "Si130": 0.06, "Si150": 0.05}}, {"eV": 0.0, "spin": "both", "filling": 0.0, "share_on_the_near_atoms": 0.65, "largest_shares": {"Pt241": 0.18, "Si145": 0.14, "Si130": 0.06, "Si125": 0.04}}, {"eV": 0.06, "spin": "both", "filling": 0.0, "share_on_the_near_atoms": 0.63, "largest_shares": {"Pt241": 0.17, "Si150": 0.12, "Si130": 0.09, "Ge120": 0.04}}], "included_correction_for_periodic_images_eV": 0.12, "near_atoms_angstrom": {"Pt241": [-0.01, -0.04, 0.15], "Si125": [-0.63, 1.8, -1.23], "Si130": [0.62, -1.88, -1.2], "Si150": [1.82, 0.58, 1.53], "Si145": [-1.85, -0.67, 1.52], "Si116": [1.22, 2.36, -2.59], "Si115": [-2.47, 1.18, -2.57], "Si112": [2.43, -1.25, -2.59], "Ge120": [-1.25, -2.48, -2.57], "Si131": [-1.24, 3.59, 0.18], "Si133": [3.62, 1.17, 0.12], "Si135": [-3.66, -1.27, 0.12], "Si132": [1.21, -3.69, 0.19], "Si156": [1.18, 2.41, 2.88], "Si155": [-2.44, 1.19, 2.87], "Si152": [2.41, -1.28, 2.87], "Si160": [-1.21, -2.49, 2.88]}}, "change of HSE06's formation energy in a cell of twice the area, eV": 0.06}, {"charge": "+1", "formation_energy_eV": {"HSE06": 0.36, "HISS": 0.45, "r²SCAN": 0.33}, "in_HSE06": {"net_spin_moment_mu_B": 1, "atoms": [{"atom": "Pt241", "bonds_angstrom": {"Si130": 2.348, "Si150": 2.354, "Si145": 2.361, "Si125": 2.37}, "bond_angles_degrees": [104.0, 106.1, 106.8, 108.4, 114.4, 116.4], "iao_charge": 0.27}], "new_bonds_angstrom": {"Si125–Pt241": 2.37, "Si130–Pt241": 2.35, "Si145–Pt241": 2.36, "Si150–Pt241": 2.35}, "largest_move_of_a_host_atom_angstrom": {"within 5 Å": 0.12, "beyond": 0.04}, "hirshfeld_spins": {"Pt241": 0.21, "Si125": 0.15, "Si130": 0.07, "Si150": 0.06}, "hyperfine_couplings_MHz": [{"atom": "Pt241", "isotope": "Pt-195", "isotropic": -254.4, "principal_values": [-473.9, -425.4, 136.0]}, {"atom": "Si125", "isotope": "Si-29", "isotropic": -71.9, "principal_values": [-121.8, -47.4, -46.4]}, {"atom": "Si130", "isotope": "Si-29", "isotropic": -27.3, "principal_values": [-46.0, -18.9, -17.1]}, {"atom": "Si132", "isotope": "Si-29", "isotropic": -22.4, "principal_values": [-32.8, -17.8, -16.7]}], "localised_orbitals": [{"eV": 0.2, "spin": "down", "filling": 0.0, "share_on_the_near_atoms": 0.67, "largest_shares": {"Pt241": 0.18, "Si125": 0.13, "Si130": 0.07, "Si150": 0.06}}, {"eV": 0.32, "spin": "up", "filling": 0.0, "share_on_the_near_atoms": 0.67, "largest_shares": {"Pt241": 0.19, "Si145": 0.15, "Si130": 0.06, "Si125": 0.05}}, {"eV": 0.38, "spin": "up", "filling": 0.0, "share_on_the_near_atoms": 0.66, "largest_shares": {"Pt241": 0.19, "Si150": 0.13, "Si130": 0.09, "Ge120": 0.04}}], "included_correction_for_periodic_images_eV": 0.03, "near_atoms_angstrom": {"Pt241": [-0.01, 0.02, 0.07], "Si130": [0.67, -1.89, -1.11], "Si125": [-0.72, 1.87, -1.23], "Si150": [1.8, 0.48, 1.5], "Si145": [-1.79, -0.64, 1.47], "Si116": [1.18, 2.37, -2.58], "Ge120": [-1.21, -2.45, -2.52], "Si112": [2.42, -1.26, -2.57], "Si133": [3.61, 1.15, 0.12], "Si115": [-2.51, 1.23, -2.6], "Si135": [-3.65, -1.24, 0.12], "Si156": [1.18, 2.35, 2.83], "Si131": [-1.27, 3.65, 0.17], "Si155": [-2.43, 1.18, 2.85], "Si132": [1.24, -3.75, 0.19], "Si160": [-1.2, -2.47, 2.85], "Si152": [2.44, -1.3, 2.89]}}, "change of HSE06's formation energy in a cell of twice the area, eV": 0.04}, {"charge": "0", "formation_energy_eV": {"HSE06": 0.38, "HISS": 0.57, "r²SCAN": 0.29}, "in_HSE06": {"net_spin_moment_mu_B": 0, "atoms": [{"atom": "Pt241", "bonds_angstrom": {"Si130": 2.329, "Si150": 2.338, "Si125": 2.341, "Si145": 2.346}, "bond_angles_degrees": [99.6, 102.4, 105.0, 109.5, 115.2, 123.9], "iao_charge": 0.28}], "new_bonds_angstrom": {"Si125–Pt241": 2.34, "Si130–Pt241": 2.33, "Si145–Pt241": 2.35, "Si150–Pt241": 2.34}, "largest_move_of_a_host_atom_angstrom": {"within 5 Å": 0.21, "beyond": 0.09}, "included_correction_for_periodic_images_eV": 0.0, "near_atoms_angstrom": {"Pt241": [0.0, 0.0, 0.0], "Si130": [0.78, -1.93, -1.05], "Si150": [1.8, 0.41, 1.44], "Si125": [-0.81, 1.88, -1.14], "Si145": [-1.8, -0.54, 1.41], "Si116": [1.13, 2.33, -2.51], "Ge120": [-1.15, -2.42, -2.47], "Si112": [2.45, -1.3, -2.58], "Si133": [3.63, 1.12, 0.13], "Si156": [1.17, 2.31, 2.79], "Si115": [-2.52, 1.26, -2.6], "Si135": [-3.66, -1.21, 0.13], "Si160": [-1.19, -2.41, 2.79], "Si131": [-1.31, 3.71, 0.16], "Si155": [-2.46, 1.2, 2.84], "Si152": [2.46, -1.31, 2.88], "Si132": [1.28, -3.81, 0.19]}}, "change of HSE06's formation energy in a cell of twice the area, eV": 0.04, "higher_forms_without_the_electronic_search": {"HSE06": [{"eV_higher": 0.13, "net_spin_moment_mu_B": 2, "new_bonds_angstrom": {"Si125–Pt241": 2.36, "Si130–Pt241": 2.33, "Si145–Pt241": 2.36, "Si150–Pt241": 2.33}}], "r²SCAN": [{"eV_higher": 0.05, "net_spin_moment_mu_B": 0, "new_bonds_angstrom": {"Si125–Pt241": 2.34, "Si130–Pt241": 2.33, "Si145–Pt241": 2.33, "Si150–Pt241": 2.34}}, {"eV_higher": 0.08, "net_spin_moment_mu_B": 2, "new_bonds_angstrom": {"Si125–Pt241": 2.35, "Si130–Pt241": 2.33, "Si145–Pt241": 2.35, "Si150–Pt241": 2.33}}, {"eV_higher": 1.54, "net_spin_moment_mu_B": 0, "new_bonds_angstrom": {"Si125–Pt241": 2.37, "Si130–Si150": 2.53, "Si145–Pt241": 2.37, "Si150–Pt241": 2.27, "Si156–Pt241": 2.46}, "broken_bonds_angstrom": {"Si150–Si156": 3.28}}]}}, {"charge": "−1", "formation_energy_eV": {"HSE06": 1.01, "HISS": 1.33, "r²SCAN": 0.73}, "in_HSE06": {"net_spin_moment_mu_B": 1, "atoms": [{"atom": "Pt241", "bonds_angstrom": {"Si130": 2.309, "Si150": 2.31, "Si125": 2.342, "Si145": 2.346}, "bond_angles_degrees": [97.1, 104.9, 108.4, 109.7, 117.0, 118.4], "iao_charge": 0.26}], "new_bonds_angstrom": {"Si125–Pt241": 2.34, "Si130–Pt241": 2.31, "Si145–Pt241": 2.35, "Si150–Pt241": 2.31}, "largest_move_of_a_host_atom_angstrom": {"within 5 Å": 0.21, "beyond": 0.1}, "hirshfeld_spins": {"Pt241": 0.23, "Si145": 0.15, "Si125": 0.06, "Si130": 0.05}, "hyperfine_couplings_MHz": [{"atom": "Pt241", "isotope": "Pt-195", "isotropic": -251.5, "principal_values": [-512.3, -415.4, 173.2]}, {"atom": "Si145", "isotope": "Si-29", "isotropic": -169.8, "principal_values": [-212.2, -149.0, -148.2]}, {"atom": "Si116", "isotope": "Si-29", "isotropic": -43.9, "principal_values": [-52.6, -40.6, -38.5]}, {"atom": "Si112", "isotope": "Si-29", "isotropic": -41.4, "principal_values": [-50.5, -37.6, -36.0]}], "localised_orbitals": [{"eV": 0.27, "spin": "up", "filling": 1.0, "share_on_the_near_atoms": 0.65, "largest_shares": {"Pt241": 0.17, "Si125": 0.12, "Si130": 0.07, "Si150": 0.05}}, {"eV": 0.33, "spin": "down", "filling": 1.0, "share_on_the_near_atoms": 0.66, "largest_shares": {"Pt241": 0.17, "Si125": 0.14, "Si130": 0.06, "Si150": 0.06}}, {"eV": 0.5, "spin": "up", "filling": 1.0, "share_on_the_near_atoms": 0.66, "largest_shares": {"Pt241": 0.18, "Si145": 0.14, "Si125": 0.06, "Si116": 0.04}}], "included_correction_for_periodic_images_eV": 0.06, "near_atoms_angstrom": {"Pt241": [-0.04, 0.05, 0.05], "Si130": [0.76, -1.83, -1.04], "Si150": [1.78, 0.37, 1.43], "Si125": [-0.73, 1.87, -1.25], "Si145": [-1.78, -0.61, 1.48], "Ge120": [-1.15, -2.4, -2.46], "Si116": [1.14, 2.39, -2.58], "Si112": [2.44, -1.28, -2.58], "Si156": [1.17, 2.28, 2.77], "Si133": [3.61, 1.12, 0.14], "Si115": [-2.51, 1.28, -2.61], "Si135": [-3.65, -1.21, 0.17], "Si131": [-1.28, 3.66, 0.13], "Si155": [-2.47, 1.16, 2.86], "Si132": [1.25, -3.75, 0.18], "Si160": [-1.23, -2.46, 2.85], "Si152": [2.45, -1.32, 2.89]}}, "change of HSE06's formation energy in a cell of twice the area, eV": 0.03, "higher_forms_without_the_electronic_search": {"HSE06": [{"eV_higher": 0.11, "net_spin_moment_mu_B": 3, "new_bonds_angstrom": {"Si125–Pt241": 2.34, "Si130–Pt241": 2.33, "Si145–Pt241": 2.34, "Si150–Pt241": 2.33}}], "r²SCAN": [{"eV_higher": 0.07, "net_spin_moment_mu_B": 3, "new_bonds_angstrom": {"Si125–Pt241": 2.34, "Si130–Pt241": 2.33, "Si145–Pt241": 2.33, "Si150–Pt241": 2.33}}]}}, {"charge": "−2", "formation_energy_eV": {"HSE06": 1.99, "HISS": 2.53, "r²SCAN": 1.46}, "in_HSE06": {"net_spin_moment_mu_B": 0, "atoms": [{"atom": "Pt241", "bonds_angstrom": {"Si150": 2.293, "Si130": 2.298, "Si145": 2.315, "Si125": 2.328}, "bond_angles_degrees": [98.7, 103.8, 109.7, 110.8, 116.2, 117.4], "iao_charge": 0.24}], "new_bonds_angstrom": {"Si125–Pt241": 2.33, "Si130–Pt241": 2.3, "Si145–Pt241": 2.32, "Si150–Pt241": 2.29}, "largest_move_of_a_host_atom_angstrom": {"within 5 Å": 0.23, "beyond": 0.08}, "localised_orbitals": [{"eV": 0.76, "spin": "both", "filling": 1.0, "share_on_the_near_atoms": 0.68, "largest_shares": {"Pt241": 0.19, "Si125": 0.1, "Si130": 0.07, "Si150": 0.06}}, {"eV": 0.81, "spin": "both", "filling": 1.0, "share_on_the_near_atoms": 0.67, "largest_shares": {"Pt241": 0.18, "Si145": 0.1, "Si125": 0.08, "Si130": 0.06}}], "included_correction_for_periodic_images_eV": 0.2, "near_atoms_angstrom": {"Pt241": [-0.08, -0.02, 0.11], "Si130": [0.79, -1.73, -1.15], "Si125": [-0.69, 1.75, -1.28], "Si150": [1.73, 0.36, 1.48], "Si145": [-1.79, -0.54, 1.58], "Ge120": [-1.12, -2.41, -2.49], "Si116": [1.14, 2.38, -2.6], "Si133": [3.56, 1.1, 0.16], "Si131": [-1.26, 3.57, 0.1], "Si156": [1.17, 2.28, 2.8], "Si135": [-3.6, -1.2, 0.2], "Si115": [-2.5, 1.27, -2.63], "Si132": [1.24, -3.66, 0.13], "Si112": [2.49, -1.31, -2.65], "Si160": [-1.26, -2.44, 2.87], "Si152": [2.45, -1.31, 2.92], "Si155": [-2.53, 1.18, 2.93]}}, "change of HSE06's formation energy in a cell of twice the area, eV": 0.02}], "charges_tried_and_not_held": {"r²SCAN": {"−3": "an electron lay in the stack's own empty states, wholly or in part", "−4": "an electron lay in the stack's own empty states, wholly or in part"}}, "agreement_of_the_functionals": {"formation_energies_of_one_sign": "5 of 5"}, "run_times": ["r²SCAN relaxation in our DFT code (240 atoms): 38 s on 16 vCPUs (AMD EPYC).", "search of the defect's forms with the learned potential PET-MAD, 2 runs (240 atoms): 226 to 311 s each on 16 vCPUs (AMD EPYC).", "r²SCAN single point with a search for lower states in our DFT code (240 atoms): 121 s on 16 vCPUs (AMD EPYC).", "r²SCAN rough single points on the proposed forms in our DFT code, 2 runs (240 atoms): 162 to 209 s each on 16 vCPUs (AMD EPYC 9755).", "r²SCAN relaxation in our DFT code, 35 runs (240 atoms): 11 to 38 s each on one H100.", "relaxations with a learned potential, and not DFT, 10 runs (240 atoms): 6 to 15 s each on one shared H100.", "r²SCAN single point with a search for lower states in our DFT code, 5 runs (240 atoms): 14 to 41 s each on one H100.", "HSE06 relaxation in our DFT code, 2 runs (240 to 480 atoms): 15 to 34 s each on one H200.", "HSE06 single point with a search for lower states in our DFT code (240 atoms): 36 s on one H200.", "HSE06 relaxation in our DFT code, 12 runs (240 to 480 atoms): 17 to 83 s each on one H100.", "HSE06 single point with a search for lower states in our DFT code, 12 runs (240 atoms): 42 to 212 s each on one H100.", "HISS single point with a search for lower states in our DFT code, 5 runs (240 atoms): 62 to 135 s each on one H100.", "HISS single point with a search for lower states in our DFT code (240 atoms): 59 s on one H200.", "TASK single point with a search for lower states in our DFT code, 5 runs (240 atoms): 16 to 28 s each on one H100.", "TASK single point with a search for lower states in our DFT code (240 atoms): 140 s on 16 vCPUs (AMD EPYC)."]}